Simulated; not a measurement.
{"film": "amorphous In–Ga–Zn oxide (In:Ga:Zn = 1:3:2)", "defect": "an oxygen vacancy", "method": "Plane-wave PAW DFT in VASP 6.6.1, with the potentials In_d, Ga_d_GW, Zn, O and H, at 450 eV, in a periodic amorphous cell of about 72 metal atoms, made self-consistent at the one k-point (¼, ¼, ¼). Each run begins with a rough one in PBEsol, which in a charged cell gives a BRMIX warning, as it starts from neutral atoms. Every run is a single point at a structure that r²SCAN relaxed in our DFT code, in a cell that a learned potential had quenched. A defect's structure is a minimum from a search about one site. It needn't be the lowest there, nor its charge the stable one. The cell has one defect for about 100 O, and a uniform background cancels any charge. Its O are matched to the perfect film's by the least movement, which also names any vacant site, and a distance from the defect is from the nearest of that site and its H. The O K edge is the absorption of X-rays by one O's 1s electron, in the dipole approximation, as the mean of three polarisations. The cell is made self-consistent, without spin, with a whole 1s electron or half of one taken from that O and from the cell, in the meta-GGA r²SCAN or LAK. With that density held, the empty levels are found at four special k-points. A line's energy is its level, plus the cost in total energy of the whole hole in the same functional, plus one constant for each method, which puts crystalline ZnO's highest peak at 537.6 eV, the median of seven published spectra, which span 1.1 eV. Lines are Gaussians, 1 eV wide at half height, and there are no vibrations or excitations of a second electron. Everything is for 528 to 548 eV. The edge is where the cross-section first reaches 0.25 Mb, the mean energy is weighted by it, and a peak is a maximum that stands out by 3% of the highest. An initial-state shift is the depth of r²SCAN's 1s level with no hole, less the mean in the perfect cell. For that, the levels of the half of the atoms that lie furthest from the defect are aligned with the perfect cell's. The O is the hydroxyl's, or at a vacancy the one within 4 Å whose level the vacancy changes most, up or down. It's compared with the O at the same site of the perfect film. A film's spectrum would be the mean over all its O. The initial-state shifts aren't corrected for the charged defect's periodic images or background. In, Ga and Zn count as bonded to O within 2.65, 2.35 and 2.5 Å, and to H within 2.45, 2.2 and 2.25, and H to O within 1.3.", "film's_making": "The film is modelled by 8 cubic, periodic and stoichiometric cells of 168 atoms, with no surface and no hydrogen of their own. A learned potential cooled each from a melt, at 10 K/ps from 1,900 to 700 K, at no pressure. r²SCAN relaxed the cells to zero pressure, though a cube keeps a shear stress of about 1 GPa, and aged them: it put a vacancy (neutral, and +2) or a proton at each O, or a hydride beside each metal atom, relaxed, undid that and relaxed again, and kept any form that was over 0.04 eV lower with no O–O or metal–metal bond. A wider search can still find lower ones. A sputtered or ALD film isn't made so, and its structure may differ.", "known_errors": "At three sites in r²SCAN with a whole hole, a 3×3×3 mesh in place of the four k-points changed the cross-section by 1% on average, and moved the edge and peaks by at most 0.1 eV, though a faint peak can come or go. No larger cell was tried, and no second code has repeated a spectrum.", "lab_check": "Six measured peaks of crystalline β-Ga₂O₃, In₂O₃ and Mg(OH)₂ were compared with our nearest ones. On the scale that we had fixed beforehand, from the highest peaks of ZnO and MgO, r²SCAN's with a whole hole were 1.0 eV off on average, or 30% of the peaks' spacing, which misses our bar of 15%. That matched different peaks of MgO, so after seeing the spectra we set the scale here on ZnO alone. On it the miss is 0.5 eV (15%) with a whole hole in either functional, which is no fresh test. Half a hole does as well on the oxides, but gives no separate first peak in the hydroxide. The heights weren't checked, and we found no measured spectrum of a film like these or of a defect.", "series": "O K edges: oxygen vacancies in amorphous In–Ga–Zn oxide (In:Ga:Zn = 1:3:2)", "cell": {"name": "cell 3, site 72", "atoms_with_no_defect": "In12 Ga36 Zn24 O96", "side_Å": 12.78, "film's_density_g/cm³": 5.48}, "charge": "+2", "metals_about_the_vacant_site_in_the_perfect_film": "In2Zn", "atoms_within_4_Å_of_the_defect_or_described_below,_by_their_numbers_in_this_cell,_xyz_in_Å": "the vacant site: 0.00 0.00 0.00; O 160: -1.75 -0.60 -0.97; In 8: 0.00 -0.93 -2.02; O 143: 1.58 -1.68 -0.65; In 3: 1.87 -0.98 1.34; Zn 70: -1.07 2.48 0.44; O 79: 1.47 0.79 2.57; O 98: 3.00 0.75 0.49; O 99: 0.98 2.95 0.42; O 74: 1.73 0.17 -2.61; O 103: -0.77 2.58 -1.62; O 164: -1.06 1.84 2.35; O 73: 0.57 -1.54 2.91; Ga 45: -0.20 0.45 3.36; O 158: -2.96 1.79 0.43; Ga 27: 2.20 2.20 1.64; Ga 24: -2.74 -2.15 -0.47; Ga 22: -3.29 0.70 -1.12; O 80: -0.52 -3.07 -1.71; Zn 64: -1.20 -2.21 2.57; Zn 58: 3.02 1.42 -1.36; O 120: -1.86 -2.94 0.96; Ga 15: 1.15 -3.48 -0.99; O 111: -1.84 -0.50 3.40; Ga 40: 0.80 3.62 -1.43; Zn 63: -3.03 0.80 2.45", "about_this_form": ["The film doesn't go back once this defect is undone, so its changes include a lasting rearrangement."], "O": "atom 98", "is": "the most changed O within 4 Å", "neighbours_(and_how_many_O_each_metal_has)": "Ga at 1.89 Å (4 O), Zn at 1.97 Å (4 O), Ga at 2.01 Å (5 O), In at 2.23 Å (5 O)", "from_the_defect_Å": 3.13, "in_the_perfect_film": "Ga at 1.88 Å (5 O), Zn at 1.91 Å (4 O), Ga at 2.00 Å (5 O), In at 2.19 Å (6 O)", "moved_from_there_Å": 0.14, "initial-state_shift_in_r²SCAN_eV": 0.72, "of_which_the_change_from_the_perfect_film_eV": 0.64, "absorption_in_the_perfect_film": {"cross-section_in_Mb_at_every_0.5_eV_from_528_eV": {"r²SCAN, whole hole": "0.00 0.00 0.00 0.00 0.00 0.00 0.00 0.01 0.05 0.12 0.25 0.44 0.65 0.87 1.13 1.16 1.02 0.94 0.94 0.94 0.90 0.77 0.60 0.55 0.67 0.78 0.82 0.78 0.68 0.57 0.47 0.39 0.36 0.33 0.31 0.29 0.28 0.27 0.26 0.28 0.31", "r²SCAN, half a hole": "0.00 0.00 0.00 0.00 0.00 0.00 0.01 0.04 0.08 0.15 0.25 0.37 0.53 0.68 0.86 1.04 1.10 1.07 1.07 1.13 1.10 0.90 0.72 0.67 0.74 0.92 1.09 1.10 0.96 0.79 0.62 0.52 0.48 0.44 0.39 0.36 0.34 0.32 0.32 0.36 0.36", "LAK, whole hole": "0.00 0.00 0.00 0.00 0.00 0.00 0.00 0.02 0.05 0.13 0.25 0.42 0.61 0.86 1.12 1.14 1.00 0.93 0.93 0.92 0.86 0.72 0.58 0.52 0.61 0.73 0.79 0.76 0.65 0.54 0.45 0.38 0.35 0.34 0.31 0.29 0.28 0.27 0.26 0.28 0.30"}, "peaks_in_eV_(and_Mb)": {"r²SCAN, whole hole": "535.3 (1.19), 541.0 (0.82)", "r²SCAN, half a hole": "536.0 (1.10), 537.6 (1.14), 541.2 (1.12)", "LAK, whole hole": "535.2 (1.17), 541.1 (0.80)"}, "edge_eV": {"r²SCAN, whole hole": 532.99, "r²SCAN, half a hole": 533.02, "LAK, whole hole": 532.99}, "mean_energy_eV": {"r²SCAN, whole hole": 538.99, "r²SCAN, half a hole": 539.45, "LAK, whole hole": 538.99}}, "absorption_with_the_defect": {"cross-section_in_Mb_at_every_0.5_eV_from_528_eV": {"r²SCAN, whole hole": "0.00 0.00 0.00 0.00 0.00 0.00 0.00 0.02 0.06 0.19 0.42 0.68 0.89 1.01 1.09 1.15 1.06 0.97 0.87 0.78 0.80 0.75 0.64 0.56 0.62 0.68 0.65 0.60 0.53 0.44 0.40 0.38 0.37 0.34 0.31 0.28 0.25 0.24 0.27 0.30 0.32", "r²SCAN, half a hole": "0.00 0.00 0.00 0.00 0.00 0.00 0.01 0.05 0.12 0.24 0.37 0.52 0.67 0.86 1.01 1.07 1.14 1.24 1.13 0.98 1.00 0.95 0.78 0.73 0.75 0.77 0.85 0.88 0.75 0.61 0.53 0.49 0.46 0.43 0.39 0.33 0.29 0.30 0.32 0.33 0.36", "LAK, whole hole": "0.00 0.00 0.00 0.00 0.00 0.00 0.01 0.02 0.08 0.22 0.45 0.67 0.83 0.97 1.09 1.12 1.02 0.97 0.86 0.76 0.75 0.69 0.59 0.54 0.58 0.63 0.62 0.59 0.53 0.43 0.38 0.37 0.35 0.33 0.31 0.27 0.25 0.24 0.27 0.30 0.32"}, "peaks_in_eV_(and_Mb)": {"r²SCAN, whole hole": "535.5 (1.15), 540.5 (0.68)", "r²SCAN, half a hole": "536.5 (1.24), 541.4 (0.89)", "LAK, whole hole": "535.3 (1.13), 540.6 (0.63)"}, "edge_eV": {"r²SCAN, whole hole": 532.66, "r²SCAN, half a hole": 532.56, "LAK, whole hole": 532.58}, "mean_energy_eV": {"r²SCAN, whole hole": 538.64, "r²SCAN, half a hole": 539.03, "LAK, whole hole": 538.62}}, "change_from_the_perfect_film_eV": {"edge": {"r²SCAN, whole hole": -0.33, "r²SCAN, half a hole": -0.46, "LAK, whole hole": -0.41}, "mean energy": {"r²SCAN, whole hole": -0.35, "r²SCAN, half a hole": -0.42, "LAK, whole hole": -0.37}}, "run_times": ["r²SCAN ground state, with core levels and field gradients, in VASP, 2 runs (167 to 168 atoms): 695 to 757 s each on 16 vCPUs (AMD EPYC).", "r²SCAN single point with a core hole, and its absorption at that density, in VASP, 2 runs (167 to 168 atoms): 1,512 to 2,152 s each on 16 vCPUs (Intel Xeon).", "r²SCAN single point with half a core hole, and its absorption at that density, in VASP, 2 runs (167 to 168 atoms): 2,073 to 2,304 s each on 16 vCPUs (Intel Xeon).", "LAK single point with a core hole, and its absorption at that density, in VASP, 2 runs (167 to 168 atoms): 1,892 to 2,184 s each on 16 vCPUs (AMD EPYC, Intel Xeon).", "LAK ground state, with core levels and field gradients, in VASP, 2 runs (167 to 168 atoms): 694 to 956 s each on 16 vCPUs (AMD EPYC, Intel Xeon)."]}